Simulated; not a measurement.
{"formula": "Sr2MgIn", "space_group": "Cmcm", "property": "relaxed structure and formation energy", "method": {"name": "r²SCAN", "program": "dft", "known_error": "On alloys and other crystals with few anions or none in our tests, it missed measured formation enthalpies by 0.05 eV per atom and volumes by 1.5% on average. Its competing phases and elements may have used any of our builds. Put on one zero, their energies agreed within 0.13 meV per atom in nine of ten, but about one magnetic run in fifty ended in another state."}, "notes": ["A learned potential took the relaxation's first steps, and DFT finished it. No distortion of lower symmetry was looked for, except any that an order of spins or orbitals brings, so the crystal may be unstable against one.", "The hull is built from a list of measured and predicted phases of these elements, in the same method. Most of those were relaxed by a learned potential and then loosely by DFT, which in a few left the potential's cell as it was.", "The states at the Fermi level are averaged over about 0.1 eV.", "The formation energy is relative to fcc Sr (ferromagnetic in r²SCAN, unlike the real metal; the moments lower that metal by about 8 meV per Sr atom), hcp Mg and tetragonal In."], "caution": "Some of these results are doubtful; see the notes after them.", "structure": {"cell": {"a": 10.342, "b": 8.603, "c": 6.258}, "sites": [["Sr", "8g", 0.1788, 0.3553, 0.25], ["Mg", "4a", 0, 0, 0], ["In", "4c", 0, 0.7066, 0.25]], "relaxed_in": "r²SCAN", "before_relaxation": {"source": "a guess, made by putting other elements into another crystal's structure, and relaxing or resizing it with learned potentials", "space_group": "Cmcm", "cell": {"a": 10.359, "b": 8.631, "c": 6.245}, "sites": [["Sr", "8g", 0.1793, 0.3567, 0.25], ["Mg", "4a", 0, 0, 0], ["In", "4c", 0, 0.7062, 0.25]]}}, "values": {"formation_energy_eV_per_atom": -0.362, "energy_above_hull_meV_per_atom": 0, "cohesive_energy_eV_per_atom": 2.29, "band_gap_eV": 0.0, "states_at_fermi_level_per_eV_per_atom": 0.5, "unenhanced_sommerfeld_coefficient_mJ_per_K2_per_mol_of_atoms": 1.17, "density_g_per_cm3": 3.75, "volume_Å3_per_atom": 34.8, "magnetic_order": "ferromagnetic", "kind_of_order_is_decided_in_this_method": false, "net_moment_μB_per_formula_unit": 0.57, "dimensions_of_bonding": 3, "is_polar": false, "nearest_neighbours_Å": {"Mg–In": 2.97, "Sr–In": 3.54}, "neighbours": {"Sr": "4 In (1 at 3.54, 1 at 3.56 and 2 at 3.67 Å), 5 Sr (1 at 3.70, 2 at 3.90 and 2 at 4.00 Å) and 4 Mg (2 at 3.88 and 2 at 3.90 Å)", "Mg": "2 In at 2.97 Å, 2 Mg at 3.13 Å and 8 Sr (4 at 3.88 and 4 at 3.90 Å) [icosahedron]", "In": "2 Mg at 2.97 Å (64° apart) and 8 Sr (2 at 3.54, 2 at 3.56 and 4 at 3.67 Å)"}, "lowest_mixture_of_other_formulas": [{"formula": "Sr28In11", "space_group": "Imm2", "share_of_atoms": 0.433, "formation_energy_eV_per_atom": -0.388, "structure_is_from": "the Materials Project"}, {"formula": "SrMgIn", "space_group": "P4/nmm", "share_of_atoms": 0.383, "formation_energy_eV_per_atom": -0.428, "structure_is_by_analogy": true}, {"formula": "SrMg2", "space_group": "P6_3/mmc", "share_of_atoms": 0.183, "formation_energy_eV_per_atom": -0.111, "structure_is_from": "the Materials Project"}], "energy_above_that_mixture_meV_per_atom": -10}, "notes_on_the_results": {"notes": ["A rougher run with slight opposed spins ended close enough in energy to parallel spins that those may not be the lowest, so the kind of order isn't decided.", "Learned potentials relaxed some other structures of this formula and put them higher, and DFT didn't calculate them, so one may still be lower. The nearest is in space group Fm-3m, and is estimated to lie about 35 meV per atom higher.", "The relaxed crystal is itself among the listed phases, one built by analogy with a form of Ba₂MgIn.", "DFT often gives a metal weak moments that the real one lacks, so this one's may not be real."]}, "run_times": {"relaxation_and_ground_state": ["The learned potential PET-MAD, first guess at the structure, which DFT may not use (8 atoms): 9 s on 4 vCPUs (AMD EPYC).", "r²SCAN single point, 9 runs (8 atoms): from 9 s (120 k-points, light settings) to 28 s (120 k-points, spin-polarised, light settings) on 4 vCPUs (AMD EPYC), summing to 2.7 min.", "r²SCAN single point, 3 runs (spin-polarised): from 10 s (16 atoms, 60 k-points, light settings) to 13 s (8 atoms, 336 k-points) on 16 vCPUs (AMD EPYC), summing to 34 s.", "r²SCAN relaxation, 3 runs (8 atoms, 4 steps): from 7 s (144 k-points) to 16 s (144 k-points, spin-polarised) on 16 vCPUs (AMD EPYC), summing to 35 s.", "r²SCAN single point with band energies (8 atoms, 336 k-points, bands at 154 k-points, spin-polarised): 26 s on 16 vCPUs (AMD EPYC).", "Together these used 37 vCPU-minutes."]}}